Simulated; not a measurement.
{"material": "amorphous SiO₂/largely crystalline HfO₂ with an oxide layer of Be, at 10.9×10¹⁴ cations/cm²", "family": "thinner and thicker dipole layers between amorphous silica and largely crystalline hafnia", "design": {"dopant": "Be", "codopant": null, "share": 50, "cations": 12}, "added_cations_1e14_per_cm2": {"Be": 10.88}, "method": "Learned potentials made this structure. NEP89 quenched the two films, and PET-MAD relaxed them, and then, with every mass set to 25 u, melted the middle of the stack at 5000 K, held it at 3200 K for 4.5 ps, cooled it to 1400 K in 9 ps and then to 100 K, and relaxed it. r²SCAN at 500 eV (PAW, Γ point, dipole correction) then relaxed it for up to 12 steps, towards 0.12 eV/Å. Atoms tagged 0 stayed where the potentials put them, and those tagged 2 moved as one body. The undoped stacks' and crystalline oxides' values were calculated beforehand in the DFT code, with the same PAW files. A threshold shift is the vacuum step of a blank, which is the same stack with a layer of HfO₂, less this stack's. The blank's layer has as many cations as this one. What HSE06 adds to the blank is taken from a blank with eight. No cell was tested for whether bonds still join the silica to the hafnia.", "check_against_measurements": "At this dose the method failed its check. With La, Al and Y, mean shifts from the blank were 0.37 V off, where predicting no shift gives 0.29, though the three came out in the measured order. From the stack with no layer, which wasn't the check's zero, they were 0.20 V off. The measured values were interpolated or scaled from other doses, and the other elements and quantities are unchecked at this one. No measured shift was compared for Be.", "limits": "There is no silicon channel, gate metal or fixed charge, and the layer was put at the interface by hand. The potentials have no explicit long-range electrostatics. PET-MAD's energies favour large dipoles more than r²SCAN's do, so it probably exaggerates differences between layers. The slab's free faces can set its gap. The melt's height is fixed by an assumed volume for each oxide, which the added thickness mostly repeats.", "note": "This is one small glass. Its step scatters from glass to glass by 0.6 to 1.2 V, depending on the layer, so only the mean of many is a prediction. A state's shares are as the DFT code divides it among the atoms, and another division would give other shares.", "zero_of_the_shifts": "The blank only adds HfO₂ to HfO₂, which should shift nothing, yet its vacuum step lies 0.41 ± 0.05 V from that of the stack with no layer, for an unknown cause. So the zero of these shifts is unsure by about that much, and those from the blank were mostly more negative than the measured ones. This layer's mean shift is negative from the blank and positive from the stack with no layer, so the calculation doesn't show which way it moves a threshold.", "threshold_shift_of_all_cells_V": {"mean": -0.054, "standard_error": 0.084, "cells": 128, "mean_from_the_stack_with_no_layer": 0.356}, "r2SCAN": {"vacuum_step_hafnia_less_silica_eV": -1.672, "slab_gap_eV": 4.069, "highest_filled_state_shares": {"O": 0.93, "Si": 0.05, "Hf": 0.0, "Be": 0.02}, "lowest_empty_state_shares": {"O": 0.39, "Si": 0.0, "Hf": 0.61, "Be": 0.0}, "threshold_shift_V": -0.219, "largest_force_left_eV_per_angstrom": 0.066, "dopants": {"Be": {"effective_coordination_number": 3.09, "oxygen_bond_angstrom": 1.573, "share_of_its_oxygens_on_Si": 0.52, "share_of_its_oxygens_on_Hf": 0.44}}, "Si_O_Si_bridges": 40, "oxygens_on_one_Si": 16, "O_O_bonds": 0}, "structure_from_the_learned_potentials": {"cell_angstrom": [10.5, 10.5, 28.0], "elements": "O Si O O O O O O Si Si O O O Si O O O Si O O Si O O O Si Si O Si Si Si Si O O O O O O Si Si O Si O Si O O O O O Si Si O O O Si O O O Si O O Si O Si O O Si Si O O O O O Hf O O O Hf O O O O O O O O O Hf O Hf O O O O O O O Hf O O O O O Hf O Hf O O O Hf O Hf Hf Hf O O O Hf O Hf Hf O O O Hf Hf O Hf O Hf O O Hf O O O Hf O Hf Hf Hf O Hf O O O O Be Be Be O O O Be Be O Be O Be O O Be Be O Be Be O O Be", "tags": "110000110001111101010001101100011000100010010101110001001001010101101000212111222211222212122122111221111212222212121111211221222122111112122111111111111111111111111111", "positions_angstrom": [[1.174, 3.517, 12.625], [0.901, 0.976, 9.341], [7.84, 9.416, 5.676], [8.157, 5.403, 7.465], [1.144, 0.239, 5.923], [3.814, 4.537, 5.663], [7.088, 8.864, 10.206], [6.622, 0.952, 9.782], [5.002, 1.686, 6.198], [2.759, 5.348, 6.626], [5.724, 2.92, 5.452], [2.482, 4.287, 10.53], [4.666, 9.722, 10.245], [4.482, 9.912, 13.589], [6.435, 5.912, 12.66], [4.81, 0.837, 14.279], [7.448, 3.324, 8.974], [9.44, 5.483, 11.276], [1.737, 1.59, 8.045], [4.134, 8.855, 14.696], [8.158, 5.497, 5.838], [0.932, 2.723, 5.725], [3.029, 6.828, 6.044], [9.41, 4.693, 9.867], [8.389, 8.258, 10.955], [9.995, 9.21, 8.728], [9.762, 8.723, 10.238], [1.42, 2.122, 11.939], [6.322, 9.556, 6.242], [4.019, 7.942, 6.66], [8.679, 4.283, 8.516], [5.37, 5.731, 10.008], [8.387, 6.674, 10.922], [1.177, 5.092, 6.525], [6.14, 9.698, 7.86], [0.122, 8.522, 5.68], [1.059, 0.827, 12.946], [4.744, 5.787, 8.522], [5.435, 4.437, 5.907], [9.903, 0.354, 8.778], [5.132, 5.842, 11.652], [5.652, 0.36, 5.582], [0.051, 3.935, 6.303], [4.46, 4.424, 12.096], [9.838, 3.474, 7.697], [4.928, 2.972, 9.998], [8.956, 8.503, 7.716], [1.908, 10.46, 10.188], [4.328, 1.613, 15.624], [6.142, 2.365, 9.115], [4.578, 7.365, 8.097], [5.369, 8.294, 5.828], [9.338, 4.465, 5.349], [7.437, 4.877, 13.449], [8.583, 6.984, 5.438], [2.973, 9.179, 6.569], [0.556, 2.023, 10.54], [1.333, 9.26, 6.526], [5.412, 1.902, 7.744], [0.449, 5.86, 11.619], [9.041, 8.372, 6.094], [5.765, 9.355, 12.711], [1.845, 1.586, 6.425], [3.086, 1.957, 11.537], [5.596, 4.886, 7.469], [3.73, 3.43, 11.004], [6.119, 9.946, 9.467], [3.397, 1.702, 6.016], [0.835, 8.765, 13.026], [3.217, 5.222, 8.209], [0.969, 8.95, 8.083], [6.674, 5.241, 5.208], [6.425, 7.768, 22.365], [0.708, 6.821, 17.257], [10.382, 6.029, 22.739], [0.938, 9.382, 18.551], [6.491, 6.703, 16.083], [3.162, 4.38, 17.218], [2.324, 9.525, 22.786], [5.128, 9.517, 22.735], [2.642, 4.27, 20.962], [10.423, 4.281, 20.776], [4.078, 9.735, 19.1], [3.969, 2.488, 19.107], [2.324, 6.02, 22.78], [7.898, 0.771, 20.974], [6.424, 0.768, 22.362], [7.57, 9.522, 22.792], [8.137, 4.176, 18.544], [10.429, 0.772, 20.779], [8.4, 8.668, 12.539], [10.374, 2.533, 22.73], [2.648, 0.77, 20.971], [1.676, 10.007, 15.71], [5.179, 7.762, 20.777], [7.901, 7.775, 20.981], [2.511, 9.934, 17.471], [6.529, 5.152, 17.578], [9.366, 9.48, 14.678], [5.171, 4.267, 20.769], [2.318, 2.524, 22.781], [4.168, 0.645, 16.956], [5.451, 1.044, 18.656], [9.034, 9.498, 19.174], [1.688, 3.047, 16.54], [10.431, 7.786, 20.786], [4.096, 5.976, 19.116], [7.895, 4.276, 20.969], [3.762, 6.019, 21.252], [7.565, 2.522, 22.78], [9.013, 6.025, 21.265], [1.174, 4.274, 22.359], [0.195, 0.405, 14.92], [5.177, 0.764, 20.774], [9.484, 0.387, 16.799], [5.127, 6.013, 22.731], [4.706, 7.839, 18.699], [6.492, 2.896, 18.783], [9.958, 7.809, 18.576], [9.856, 5.968, 15.814], [5.123, 2.52, 22.728], [10.198, 7.02, 14.195], [4.59, 6.408, 15.593], [1.18, 7.775, 22.369], [1.175, 0.774, 22.364], [3.151, 7.971, 17.382], [3.764, 9.521, 21.258], [7.57, 6.018, 22.79], [9.008, 2.525, 21.256], [8.817, 7.578, 16.719], [10.38, 9.533, 22.75], [3.758, 2.521, 21.251], [5.364, 2.734, 16.11], [9.201, 4.203, 16.834], [6.238, 7.906, 17.615], [2.535, 6.189, 16.439], [6.93, 0.365, 17.677], [6.42, 4.269, 22.357], [10.203, 0.667, 18.648], [9.017, 9.525, 21.27], [2.649, 7.773, 20.974], [4.857, 4.171, 18.469], [1.089, 4.85, 15.764], [8.989, 6.018, 19.114], [2.373, 6.906, 14.539], [7.902, 2.123, 15.842], [9.793, 8.482, 13.482], [8.45, 8.626, 15.573], [9.196, 2.898, 15.956], [4.387, 7.253, 11.872], [6.762, 3.534, 13.926], [7.094, 8.294, 14.883], [3.326, 0.043, 10.794], [4.788, 8.692, 11.525], [2.859, 2.203, 15.295], [1.151, 7.396, 13.713], [7.898, 5.636, 14.894], [1.413, 4.656, 11.575], [0.057, 2.37, 15.465], [8.744, 4.669, 12.521], [3.842, 7.401, 14.567], [7.994, 0.887, 16.761], [9.182, 2.458, 19.073], [1.678, 9.899, 12.495], [7.057, 8.743, 13.396], [1.434, 1.442, 17.831], [3.323, 9.904, 12.365], [6.669, 2.826, 15.244]]}, "structure_after_r2SCAN": {"cell_angstrom": [10.5, 10.5, 28.0], "elements": "O Si O O O O O O Si Si O O O Si O O O Si O O Si O O O Si Si O Si Si Si Si O O O O O O Si Si O Si O Si O O O O O Si Si O O O Si O O O Si O O Si O Si O O Si Si O O O O O Hf O O O Hf O O O O O O O O O Hf O Hf O O O O O O O Hf O O O O O Hf O Hf O O O Hf O Hf Hf Hf O O O Hf O Hf Hf O O O Hf Hf O Hf O Hf O O Hf O O O Hf O Hf Hf Hf O Hf O O O O Be Be Be O O O Be Be O Be O Be O O Be Be O Be Be O O Be", "tags": "110000110001111101010001101100011000100010010101110001001001010101101000212111222211222212122122111221111212222212121111211221222122111112122111111111111111111111111111", "positions_angstrom": [[1.055, 3.705, 12.499], [0.825, 1.053, 9.309], [7.84, 9.416, 5.676], [8.157, 5.403, 7.465], [1.144, 0.239, 5.923], [3.814, 4.537, 5.663], [6.931, 8.875, 10.148], [6.548, 0.996, 9.809], [5.002, 1.686, 6.198], [2.759, 5.348, 6.626], [5.724, 2.92, 5.452], [2.466, 4.49, 10.495], [4.524, 9.827, 10.108], [4.343, 10.131, 13.428], [6.344, 6.155, 12.556], [4.655, 1.095, 14.046], [7.448, 3.324, 8.974], [9.389, 5.591, 11.198], [1.737, 1.59, 8.045], [4.004, 9.096, 14.556], [8.158, 5.497, 5.838], [0.932, 2.723, 5.725], [3.029, 6.828, 6.044], [9.43, 4.699, 9.856], [8.255, 8.278, 10.837], [9.995, 9.21, 8.728], [9.665, 8.761, 10.217], [1.324, 2.324, 11.797], [6.322, 9.556, 6.242], [4.019, 7.942, 6.66], [8.679, 4.283, 8.516], [5.364, 5.778, 9.998], [8.29, 6.699, 10.732], [1.177, 5.092, 6.525], [6.14, 9.698, 7.86], [0.122, 8.522, 5.68], [0.901, 1.008, 12.718], [4.744, 5.787, 8.522], [5.435, 4.437, 5.907], [9.903, 0.354, 8.778], [5.029, 5.984, 11.598], [5.652, 0.36, 5.582], [0.051, 3.935, 6.303], [4.402, 4.555, 12.076], [9.838, 3.474, 7.697], [4.896, 3.087, 9.96], [8.956, 8.503, 7.716], [1.731, 10.526, 10.288], [4.074, 1.885, 15.342], [6.109, 2.412, 9.116], [4.578, 7.365, 8.097], [5.369, 8.294, 5.828], [9.338, 4.465, 5.349], [7.322, 5.086, 13.317], [8.583, 6.984, 5.438], [2.973, 9.179, 6.569], [0.5, 2.218, 10.379], [1.333, 9.26, 6.526], [5.412, 1.902, 7.744], [0.382, 6.057, 11.546], [9.041, 8.372, 6.094], [5.614, 9.546, 12.544], [1.845, 1.586, 6.425], [2.988, 2.13, 11.433], [5.596, 4.886, 7.469], [3.689, 3.582, 10.953], [6.026, 10.009, 9.432], [3.397, 1.702, 6.016], [0.65, 8.936, 12.674], [3.217, 5.222, 8.209], [0.969, 8.95, 8.083], [6.674, 5.241, 5.208], [6.151, 8.0, 22.031], [0.531, 7.003, 17.028], [10.107, 6.262, 22.405], [0.702, 9.626, 18.228], [6.296, 6.957, 15.831], [2.905, 4.597, 16.894], [2.049, 9.758, 22.452], [4.854, 9.749, 22.401], [2.368, 4.502, 20.628], [10.148, 4.513, 20.441], [3.824, 9.966, 18.775], [3.707, 2.732, 18.776], [2.05, 6.252, 22.446], [7.624, 1.003, 20.64], [6.15, 1.001, 22.028], [7.296, 9.754, 22.458], [7.91, 4.39, 18.226], [10.155, 1.005, 20.444], [8.227, 8.717, 12.392], [10.1, 2.765, 22.395], [2.374, 1.003, 20.637], [1.467, 10.212, 15.399], [4.905, 7.995, 20.443], [7.626, 8.008, 20.647], [2.286, 10.157, 17.152], [6.325, 5.351, 17.255], [9.204, 9.707, 14.392], [4.897, 4.499, 20.435], [2.044, 2.757, 22.447], [3.905, 0.906, 16.651], [5.192, 1.283, 18.343], [8.794, 9.728, 18.854], [1.423, 3.299, 16.207], [10.156, 8.019, 20.452], [3.851, 6.201, 18.768], [7.62, 4.509, 20.635], [3.488, 6.252, 20.918], [7.291, 2.754, 22.446], [8.738, 6.258, 20.931], [0.9, 4.506, 22.025], [0.01, 0.636, 14.612], [4.903, 0.996, 20.44], [9.213, 0.614, 16.489], [4.853, 6.245, 22.397], [4.458, 8.068, 18.378], [6.242, 3.113, 18.49], [9.744, 8.042, 18.275], [9.687, 6.212, 15.573], [4.849, 2.753, 22.394], [10.05, 7.243, 13.959], [4.412, 6.636, 15.325], [0.906, 8.008, 22.035], [0.901, 1.006, 22.029], [2.924, 8.212, 17.05], [3.49, 9.753, 20.923], [7.296, 6.25, 22.456], [8.734, 2.758, 20.921], [8.665, 7.859, 16.455], [10.106, 9.766, 22.416], [3.484, 2.753, 20.917], [5.076, 3.023, 15.882], [9.084, 4.422, 16.584], [6.045, 8.099, 17.391], [2.328, 6.414, 16.121], [6.642, 0.558, 17.362], [6.146, 4.502, 22.023], [9.969, 0.891, 18.317], [8.742, 9.758, 20.935], [2.374, 8.005, 20.64], [4.616, 4.39, 18.116], [0.895, 5.107, 15.397], [8.729, 6.246, 18.795], [2.216, 7.147, 14.219], [7.637, 2.432, 15.712], [9.656, 8.672, 13.25], [8.281, 8.913, 15.342], [8.979, 3.132, 15.703], [4.238, 7.376, 11.764], [6.592, 3.764, 13.754], [6.914, 8.566, 14.697], [3.244, 0.146, 10.712], [4.61, 8.823, 11.425], [2.609, 2.446, 14.964], [0.982, 7.559, 13.347], [7.748, 5.875, 14.726], [1.366, 4.858, 11.501], [-0.202, 2.598, 15.128], [8.661, 4.83, 12.452], [3.67, 7.653, 14.32], [7.729, 1.116, 16.502], [8.921, 2.66, 18.755], [1.46, 10.082, 12.06], [6.898, 8.927, 13.205], [1.176, 1.682, 17.482], [3.198, 10.05, 12.216], [6.419, 3.104, 15.082]]}, "run_times": ["melt and quench of 2 cells with the learned potential PET-MAD, 64 runs (168 atoms): 2,757 to 4,748 s each on 4 vCPUs (AMD EPYC, Intel Xeon).", "r²SCAN relaxation, 128 runs (168 atoms): 110 to 756 s each on 16 vCPUs (AMD EPYC, Intel Xeon).", "HSE06 single point, 4 runs (168 atoms): 396 to 638 s each on 16 vCPUs (AMD EPYC, Intel Xeon)."]}